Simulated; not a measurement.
{"formula": "AgCd2AlS4", "space_group": "I-42m", "property": "point defect", "of": {"defect": "Cd on Al's site"}, "method": {"name": "HSE06 supercell at one k-point, with the atoms held where r²SCAN left them after a search in PBEsol, and corrected for its size", "program": "VASP 6.6.1, with our DFT code for the band gap and the permittivities, and pydefect 0.10.1 for the correction", "known_error": "This sort of defect wasn't checked systematically, but donors' levels deeper than 0.1 eV were 0.3 eV from measured ones on average, and anion vacancies' 0.5 eV; it binds localised holes less deeply than our study in r²SCAN, by up to 2 eV in the widest gaps."}, "notes": ["Charges from +3 to −1 were calculated, in a supercell of 48 atoms whose images lie 10.7 Å apart. There, at one mean-value k-point, away from Γ, VASP relaxed 15 defect structures with PBEsol, and then, with r²SCAN, the best at each charge that the defect held. A relaxation stops, often at its first step in the second functional, once it is predicted to gain under 4 meV more in the first or 8 meV in the second, and that gain is counted. One that runs out of steps may have up to 50 meV left. The size correction (after Kumagai and Oba) uses a static permittivity of 8.3 to 8.6 by axis.", "This Cd has no valence electron left to give once the defect's charge is −1, so at +1 the further holes are on the host's atoms. Only the nearest neighbours are listed, so longer bonds may be left out.", "The remaining notes are on the crystal's structure and ground state.", "r²SCAN puts Cu's and Ag's filled d levels too high, so such a compound's gap is typically 0.6 to 1.1 eV too narrow, and can close."], "caution": "Some of these results are doubtful; see the notes after them.", "values": {"host_band_gap_eV": 2.47, "stable_charges": [1, 0, -1], "further_charges_may_be_stable": true, "transition_levels": [{"charges": "+1/0", "above_valence_band_eV": 0.02, "below_conduction_band_eV": 2.45}, {"charges": "0/-1", "above_valence_band_eV": 0.44, "below_conduction_band_eV": 2.03}]}, "structure": {"cell": {"a": 5.818, "c": 10.997}, "sites": [["Ag", "2a", 0, 0, 0], ["Cd", "4d", 0, 0.5, 0.25], ["Al", "2b", 0, 0, 0.5], ["S", "8i", 0.2271, 0.2271, 0.3843]], "relaxed_in": "r²SCAN", "starting_structure": "a calculated one, made by putting other elements into a structure from the Materials Project or the Crystallography Open Database and relaxing it with the learned potential PET-OMat"}, "ground_state": {"method": "r²SCAN", "program": "our DFT code", "energy_above_hull_meV_per_atom": 0, "magnetic_order": "none"}, "notes_on_the_results": {"notes": ["VASP then ran HSE06 on four of the defect's structures and on the perfect cell, with the atoms held. Those are the states that were stable in r²SCAN or might become so, and the hybrid hasn't tested any other charge. The valence-band top is the perfect cell's highest level, moved by r²SCAN's step from its k-point to the true top, and the gap of 2.5 eV is HSE06's by our DFT code.", "As the Fermi level rises through the gap, the defect's charge goes from +1 to 0, then −1. (+1/0) lies 0.02 eV above the valence-band top and 2.45 eV below the conduction-band bottom. (0/−1) lies 0.44 eV above the valence-band top and 2.03 eV below the conduction-band bottom.", "Counting from the valence-band top, the study from r²SCAN's energies, in the same gap, has (0/−1) at 0.64 eV. That study's energy at a charge of 0 isn't plain r²SCAN's, whose self-interaction tends to spread a carrier. The trapped hole's energy is taken from its orbital, as calculated in the same structure without that carrier.", "At a charge of −1, it has 4 S at 2.52 Å, where Al had 4 S at 2.26 Å. At a charge of 0, with one unpaired electron, it has 4 S at 2.51 Å, where Al had 4 S at 2.26 Å. At a charge of +1, it has 4 S at 2.41 to 2.69 Å, where Al had 4 S at 2.26 Å, and lies 0.8 Å off the site, and 2 S atoms have moved 0.7 to 0.9 Å off their sites, and two S have formed a bond of 2.14 Å.", "With self-interaction taken out, the study in r²SCAN traps a hole 0.64 eV from the valence-band top, at a charge of 0. Methods can differ by half an eV or more on such a carrier, even on one structure.", "No starting structure put a second hole into the first one's distortion, so a state with two may lie lower than any here, which would deepen its level or add one.", "The level (+1/0) lies so near the valence-band top that the charge +1 may not be stable. HSE06 often makes so wide a gap too narrow, by a few tenths of an eV or, in the widest, by over 2 eV, so levels may lie further from one edge or both than is given, and one just inside the true gap may be missed."]}, "run_times": {"this_property": ["Our DFT code, r²SCAN single point (8 atoms, 75 k-points): 7 s on 4 vCPUs (AMD EPYC).", "Our DFT code, HSE06 single point with band energies (8 atoms, 75 k-points, bands at 2 k-points): 58 s on 16 vCPUs (AMD EPYC).", "Our DFT code, r²SCAN single point with band energies (8 atoms, 5×5×5 k-mesh, bands at 4 k-points): 8 s on 4 vCPUs (AMD EPYC).", "Our DFT code, r²SCAN DFPT Γ-point phonons, permittivity and Born charges with their ground state (8 atoms, 75 k-points, further k-points of its own for the field's response): 75 s on 4 vCPUs (Intel Xeon 6975P-C).", "pydefect, finite-size charge corrections, 20 runs: 2 to 3 s each on 4 vCPUs, summing to 41 s.", "Its runs, timed or not, include those on the perfect crystal, and the semilocal search for the defect's structures."]}}